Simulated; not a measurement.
{"series": "the step H in the O vacancy → the vacancy + H on a nearby anion, in a cell of charge +1, at the O vacancy of amorphous ZrO₂ in a stack of amorphous ZrO₂ on amorphous SiO₂, by its depth at interface 1, amorphous ZrO₂ under amorphous SiO₂", "what_changes": "its depth, and with it the local bonds and strain, which differ from site to site", "about": "These values are gathered from the members' own records, and the series may have further members that aren't given here. A pair of members is compared in the methods that have both. The methods disagree on it if two put it in opposite orders, each by more than any stated margin, and it's otherwise too close to tell if one is within that margin. Signs are counted likewise. A percentage is null where the mean size is within the margin. Agreement between methods doesn't show that they're right.", "quantities": [{"quantity": "the barrier from the start, in eV", "methods_and_checks": ["Plane-wave PAW DFT, with waves that fade out about a cutoff of 510 eV and end at 561, the one k-point (¼, ¼, ¼) and 0.01 eV of Gaussian smearing. A learned potential proposed each route, and r²SCAN and HSE06 each relaxed its ends and its elastic band, unless a member's note says otherwise. The other hybrids are single points on HSE06's path, and the other functionals on r²SCAN's. Each member has its own lowest route, so the partner atoms can differ, as well as what the series changes. A route has a start and an end. Each is this route's own local minimum, with the reactants or the products side by side, and their lowest form can lie well under it. Against 10 measured activation energies of H₂'s reaction with dangling bonds and of the H's loss, with zero-point terms, HSE06 was 0.35 eV off on average (16% of their size). That missed our marks, but beat predicting no change between like cases. The others' mean misses were: HISS 0.36 eV (17%), r²SCAN 0.39 eV (18%). At the Si and Ge of a channel, its barriers counted from H₂ in the gas were on average 0.33 eV too low (21%), and its energies to free an H atom 0.48 eV too high (18%). Some of the measured barriers count from H₂ dissolved in the oxide, which could move that first error by 0.1 eV (6%) either way. Those are all in Si, SiGe, SiC or SiO₂, and no other material's, passivant's or step's energy was checked."], "members": [{"member": "at a depth of 1.2 Å (O222, which was bonded to three Zr)", "note": "In HSE06 and r²SCAN the program warned that an end may lie above its minimum, which would make the barrier from it too low. In HSE06 the path passes a well of at least 0.23 eV, so it is more than one step, and only one of its tops was climbed. In r²SCAN an atom over 5 Å away moves by over 0.4 Å between the ends, so the energies may include a change in the stack itself. In r²SCAN the path passes a well of at least 0.26 eV, so it is more than one step, and only one of its tops was climbed. In r²SCAN the path dips at least 0.07 eV under its start on that side of the top, so the barrier from that dip is higher. In r²SCAN another route's end, with the products placed otherwise, lies 0.39 eV under this one's, so the barrier from there is that much higher.", "HSE06": 2.65, "HISS": 2.84, "r²SCAN": 2.57}, {"member": "at a depth of 2.0 Å (O114, which was bonded to four Zr)", "note": "In r²SCAN another route's end, with the products placed otherwise, lies 0.24 eV under this one's, so the barrier from there is that much higher.", "HSE06": 2.77, "HISS": 3.01, "r²SCAN": 2.76}, {"member": "at a depth of 2.7 Å (O80, which was bonded to three Zr)", "note": "In r²SCAN another route's end, with the products placed otherwise, lies 0.70 eV under this one's, so the barrier from there is that much higher. The two paths differ in whether Zr35–O120 changes, so some of the functionals' spread may come from that.", "HSE06": 2.8, "HISS": 3.04, "r²SCAN": 2.82}, {"member": "at a depth of 5.6 Å (O189, which was bonded to three Zr)", "note": "In r²SCAN another route's end, with the products placed otherwise, lies 0.24 eV under this one's, so the barrier from there is that much higher.", "HSE06": 2.66, "HISS": 2.89, "r²SCAN": 2.62}], "agreement": {"margin": 0.05, "all methods": {"on_each_member's_sign": {"agree": 4, "disagree": 0}, "on_each_pair's_order": {"agree": 4, "disagree": 0, "too_close_to_tell": 2}}, "HISS against HSE06": {"on_each_member's_sign": {"agree": 4, "disagree": 0}, "on_each_pair's_order": {"agree": 4, "disagree": 0, "too_close_to_tell": 2}, "mean_difference": 0.225, "mean_absolute_difference_as_percent_of_the_mean_size": 8.3, "mean_absolute_difference_in_changes_between_members_as_percent_of_their_mean_size": 28.6}, "r²SCAN against HSE06": {"on_each_member's_sign": {"agree": 4, "disagree": 0}, "on_each_pair's_order": {"agree": 4, "disagree": 0, "too_close_to_tell": 2}, "mean_difference": -0.0275, "mean_absolute_difference_as_percent_of_the_mean_size": 1.4, "mean_absolute_difference_in_changes_between_members_as_percent_of_their_mean_size": 58.9}}}, {"quantity": "the reverse barrier, in eV", "methods_and_checks": ["Plane-wave PAW DFT, with waves that fade out about a cutoff of 510 eV and end at 561, the one k-point (¼, ¼, ¼) and 0.01 eV of Gaussian smearing. A learned potential proposed each route, and r²SCAN and HSE06 each relaxed its ends and its elastic band, unless a member's note says otherwise. The other hybrids are single points on HSE06's path, and the other functionals on r²SCAN's. Each member has its own lowest route, so the partner atoms can differ, as well as what the series changes. A route has a start and an end. Each is this route's own local minimum, with the reactants or the products side by side, and their lowest form can lie well under it. Against 10 measured activation energies of H₂'s reaction with dangling bonds and of the H's loss, with zero-point terms, HSE06 was 0.35 eV off on average (16% of their size). That missed our marks, but beat predicting no change between like cases. The others' mean misses were: HISS 0.36 eV (17%), r²SCAN 0.39 eV (18%). At the Si and Ge of a channel, its barriers counted from H₂ in the gas were on average 0.33 eV too low (21%), and its energies to free an H atom 0.48 eV too high (18%). Some of the measured barriers count from H₂ dissolved in the oxide, which could move that first error by 0.1 eV (6%) either way. Those are all in Si, SiGe, SiC or SiO₂, and no other material's, passivant's or step's energy was checked."], "members": [{"member": "at a depth of 1.2 Å (O222, which was bonded to three Zr)", "note": "In HSE06 and r²SCAN the program warned that an end may lie above its minimum, which would make the barrier from it too low. In HSE06 the path passes a well of at least 0.23 eV, so it is more than one step, and only one of its tops was climbed. In r²SCAN an atom over 5 Å away moves by over 0.4 Å between the ends, so the energies may include a change in the stack itself. In r²SCAN the path passes a well of at least 0.26 eV, so it is more than one step, and only one of its tops was climbed. In r²SCAN the path dips at least 0.07 eV under its start on that side of the top, so the barrier from that dip is higher. In r²SCAN another route's end, with the products placed otherwise, lies 0.39 eV under this one's, so the barrier from there is that much higher.", "HSE06": 0.28, "HISS": 0.33, "r²SCAN": 0.12}, {"member": "at a depth of 2.0 Å (O114, which was bonded to four Zr)", "note": "In r²SCAN another route's end, with the products placed otherwise, lies 0.24 eV under this one's, so the barrier from there is that much higher.", "HSE06": 0.45, "HISS": 0.59, "r²SCAN": 0.34}, {"member": "at a depth of 2.7 Å (O80, which was bonded to three Zr)", "note": "In r²SCAN another route's end, with the products placed otherwise, lies 0.70 eV under this one's, so the barrier from there is that much higher. The two paths differ in whether Zr35–O120 changes, so some of the functionals' spread may come from that.", "HSE06": 0.34, "HISS": 0.37, "r²SCAN": 0.37}, {"member": "at a depth of 5.6 Å (O189, which was bonded to three Zr)", "note": "In r²SCAN another route's end, with the products placed otherwise, lies 0.24 eV under this one's, so the barrier from there is that much higher.", "HSE06": 0.17, "HISS": 0.26, "r²SCAN": 0.1}], "agreement": {"margin": 0.05, "all methods": {"on_each_member's_sign": {"agree": 4, "disagree": 0}, "on_each_pair's_order": {"agree": 3, "disagree": 0, "too_close_to_tell": 3}}, "HISS against HSE06": {"on_each_member's_sign": {"agree": 4, "disagree": 0}, "on_each_pair's_order": {"agree": 5, "disagree": 0, "too_close_to_tell": 1}, "mean_difference": 0.0775, "mean_absolute_difference_as_percent_of_the_mean_size": 25.0, "mean_absolute_difference_in_changes_between_members_as_percent_of_their_mean_size": 41.1}, "r²SCAN against HSE06": {"on_each_member's_sign": {"agree": 4, "disagree": 0}, "on_each_pair's_order": {"agree": 4, "disagree": 0, "too_close_to_tell": 2}, "mean_difference": -0.0775, "mean_absolute_difference_as_percent_of_the_mean_size": 29.8, "mean_absolute_difference_in_changes_between_members_as_percent_of_their_mean_size": 67.8}}}, {"quantity": "the reaction energy, in eV", "methods_and_checks": ["Plane-wave PAW DFT, with waves that fade out about a cutoff of 510 eV and end at 561, the one k-point (¼, ¼, ¼) and 0.01 eV of Gaussian smearing. A learned potential proposed each route, and r²SCAN and HSE06 each relaxed its ends and its elastic band, unless a member's note says otherwise. The other hybrids are single points on HSE06's path, and the other functionals on r²SCAN's. Each member has its own lowest route, so the partner atoms can differ, as well as what the series changes. A route has a start and an end. Each is this route's own local minimum, with the reactants or the products side by side, and their lowest form can lie well under it. Against 10 measured activation energies of H₂'s reaction with dangling bonds and of the H's loss, with zero-point terms, HSE06 was 0.35 eV off on average (16% of their size). That missed our marks, but beat predicting no change between like cases. The others' mean misses were: HISS 0.36 eV (17%), r²SCAN 0.39 eV (18%). At the Si and Ge of a channel, its barriers counted from H₂ in the gas were on average 0.33 eV too low (21%), and its energies to free an H atom 0.48 eV too high (18%). Some of the measured barriers count from H₂ dissolved in the oxide, which could move that first error by 0.1 eV (6%) either way. Those are all in Si, SiGe, SiC or SiO₂, and no other material's, passivant's or step's energy was checked."], "members": [{"member": "at a depth of 1.2 Å (O222, which was bonded to three Zr)", "note": "In HSE06 and r²SCAN the program warned that an end may lie above its minimum, which would make the barrier from it too low. In HSE06 the path passes a well of at least 0.23 eV, so it is more than one step, and only one of its tops was climbed. In r²SCAN an atom over 5 Å away moves by over 0.4 Å between the ends, so the energies may include a change in the stack itself. In r²SCAN the path passes a well of at least 0.26 eV, so it is more than one step, and only one of its tops was climbed. In r²SCAN the path dips at least 0.07 eV under its start on that side of the top, so the barrier from that dip is higher. In r²SCAN another route's end, with the products placed otherwise, lies 0.39 eV under this one's, so the barrier from there is that much higher.", "HSE06": 2.37, "HISS": 2.51, "r²SCAN": 2.45}, {"member": "at a depth of 2.0 Å (O114, which was bonded to four Zr)", "note": "In r²SCAN another route's end, with the products placed otherwise, lies 0.24 eV under this one's, so the barrier from there is that much higher.", "HSE06": 2.32, "HISS": 2.42, "r²SCAN": 2.41}, {"member": "at a depth of 2.7 Å (O80, which was bonded to three Zr)", "note": "In r²SCAN another route's end, with the products placed otherwise, lies 0.70 eV under this one's, so the barrier from there is that much higher. The two paths differ in whether Zr35–O120 changes, so some of the functionals' spread may come from that.", "HSE06": 2.46, "HISS": 2.67, "r²SCAN": 2.45}, {"member": "at a depth of 5.6 Å (O189, which was bonded to three Zr)", "note": "In r²SCAN another route's end, with the products placed otherwise, lies 0.24 eV under this one's, so the barrier from there is that much higher.", "HSE06": 2.48, "HISS": 2.63, "r²SCAN": 2.51}], "agreement": {"margin": 0.05, "all methods": {"on_each_member's_sign": {"agree": 4, "disagree": 0}, "on_each_pair's_order": {"agree": 2, "disagree": 0, "too_close_to_tell": 4}}, "HISS against HSE06": {"on_each_member's_sign": {"agree": 4, "disagree": 0}, "on_each_pair's_order": {"agree": 4, "disagree": 0, "too_close_to_tell": 2}, "mean_difference": 0.15, "mean_absolute_difference_as_percent_of_the_mean_size": 6.2, "mean_absolute_difference_in_changes_between_members_as_percent_of_their_mean_size": 59.6}, "r²SCAN against HSE06": {"on_each_member's_sign": {"agree": 4, "disagree": 0}, "on_each_pair's_order": {"agree": 2, "disagree": 0, "too_close_to_tell": 4}, "mean_difference": 0.0475, "mean_absolute_difference_as_percent_of_the_mean_size": 2.2, "mean_absolute_difference_in_changes_between_members_as_percent_of_their_mean_size": 61.4}}}]}